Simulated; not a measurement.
{"formula": "MnInZrSe3", "space_group": "Cmcm", "property": "lattice thermal conductivity", "of": {"temperature_K": 300}, "method": {"name": "harmonic phonons by finite displacements in r²SCAN", "program": "Our DFT code for the forces and phonopy 4.13 for the interpolation, with our own scripts for the force constants and sums", "known_error": "In our tests of r²SCAN, 11 of 136 crystals with a measured structure had an imaginary mode, and in 7 crystals whose lowest mode was at 20i to 73i cm⁻¹, VASP's lay within 9 cm⁻¹ of it."}, "notes": ["The electrons are smeared by 0.15 eV, which weakens any anomaly that comes from the Fermi surface.", "The k-points can move a metal's low modes far: in our tests a denser mesh raised one by half in one metal, and made a large imaginary one real in another.", "Wavevectors q are in the reciprocal axes of the conventional cell.", "The remaining notes are on the crystal's structure and ground state.", "Without a U, r²SCAN can turn an insulating sulfide or selenide with moments into a metal, as r²SCAN did GaV₄S₈ in our tests, though most such metals had no gap in HSE06 either.", "r²SCAN can give a metal moments that are too large, or that the real one lacks, and can choose the wrong order."], "caution": "The crystal's structure or ground state is in some doubt; see the notes after the results.", "values": {"conductivity_W_per_m_K": null}, "structure": {"cell": {"a": 3.897, "b": 14.374, "c": 10.391}, "sites": [["Mn", "4c", 0, 0.4501, 0.25], ["In", "4c", 0, 0.7435, 0.25], ["Zr", "4a", 0, 0, 0], ["Se", "4c", 0, 0.0623, 0.25], ["Se", "8f", 0, 0.3683, 0.0413]], "relaxed_in": "r²SCAN", "starting_structure": "a calculated one from the Alexandria database"}, "ground_state": {"method": "r²SCAN", "program": "our DFT code", "energy_above_hull_meV_per_atom": 77, "magnetic_order": "antiferromagnetic", "kind_of_order_is_decided_in_this_method": false}, "notes_on_the_results": {"notes": ["No conductivity was calculated, since the Boltzmann equation needs every phonon to be real.", "There are imaginary modes at 2 of the 6 wavevectors that were calculated. The lowest calculated mode is 12i cm⁻¹ at q = (1/2, 1/2, 0). It has 100% of its kinetic energy on In, and moves the atoms mostly along c. In moves furthest. So in r²SCAN the crystal would distort at 0 K, but that functional can invent such a mode in a magnetic metal. In our test it gave a stable ferromagnet (hcp Co) a mode of about 250i cm⁻¹ in two codes, where PBEsol has a real one at 266 cm⁻¹.", "The remaining notes are on the crystal's structure and ground state.", "The magnetic order is undecided, since the lowest states are too close to rank with confidence."]}, "run_times": {"this_property": ["Our DFT code, r²SCAN single point, 98 runs (spin-polarised): from 42 s (24 atoms, 128 k-points) to 29 min (48 atoms, 128 k-points) on 16 vCPUs, summing to 10 h.", "phonopy, phonon spectrum and thermal properties from given force constants (12 atoms): 2 s on 4 vCPUs (AMD EPYC).", "phonopy, phonon density of states from given force constants (12 atoms): 2 s on 4 vCPUs (AMD EPYC).", "Together these used 165 vCPU-hours."]}}